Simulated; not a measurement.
{"formula": "RbAgRhF6", "space_group": "P312", "property": "magnetic ground state among collinear orders", "method": {"name": "r²SCAN", "program": "dft", "known_error": "On insulators without a U in our tests, it told rightly whether a magnet has a net moment or is an antiferromagnet in 124 of 135, missed measured ordered moments by 0.4 μB on average, and gave an order to 9 of 22 that really have none. Its competing phases and elements may have used any of our builds. Put on one zero, their energies agreed within 0.13 meV per atom in nine of ten, but about one magnetic run in fifty ended in another state."}, "notes": ["The moments are spins alone, and a site's is that within a sphere whose radius is about 0.4 of its atom's shortest bond. That holds only a third to three quarters of a 4d or 5d ion's spin."], "caution": "Some of these results are doubtful; see the notes after them.", "values": {"magnetic_order": "ferromagnetic", "kind_of_order_is_decided_in_this_method": false, "net_moment_μB_per_formula_unit": 1.0, "magnetisation_T": 0.068, "site_moments_μB": {"Ag": 0.09, "Rh": 0.52, "F": 0.04}, "list_of_orders": [{"order": "spins opposed in all of the Rh–Rh pairs at 5.62 Å and none at 5.91 Å", "energy_meV_per_magnetic_atom": -0.1}, {"order": "parallel spins", "energy_meV_per_magnetic_atom": 0}, {"order": "spins opposed in all of the Rh–Rh pairs at 5.62 Å and 2/3 at 5.91 Å", "energy_meV_per_magnetic_atom": 3.4}, {"order": "spins opposed in none of the Rh–Rh pairs at 5.62 Å and 2/3 at 5.91 Å", "energy_meV_per_magnetic_atom": 3.6}]}, "structure": {"cell": {"a": 5.913, "c": 5.621}, "sites": [["Rb", "1a", 0, 0, 0], ["Ag", "1d", "1/3", "2/3", 0.5], ["Rh", "1f", "2/3", "1/3", 0.5], ["F", "6l", 0.4005, 0.0601, 0.6923]], "relaxed_in": "r²SCAN", "starting_structure": "a calculated one from the Alexandria database"}, "ground_state": {"method": "r²SCAN", "program": "dft", "energy_above_hull_meV_per_atom": 34}, "notes_on_the_results": {"notes": ["By their coarse meshes of k-points, the list's energies can be several meV off.", "The magnetic order is undecided, since the lowest states are too close to rank with confidence. One of them has opposed spins and no net moment, and the values are for another.", "No state is clearly lower than this one, of those found from 13 collinear starts. The list's distances and energies, per Rh, are from rougher runs with fewer k-points, on the structure relaxed from parallel spins. With the full k-points, and relaxed only where that promised a gain, the best other state lies 0.2 meV per Rh lower. That is so slight that parallel spins are shown by convention. The list leaves out the state without moments, which lies at +168.", "The Rh ions lie on a symmetry axis and, by a rough count from the net moment, may have their d level partly filled. Uniform strains that split it led to no clearly lower state, but no run started from a Jahn–Teller distortion that alternates from ion to ion. So r²SCAN could have missed a gap that needs such a distortion, or an order of the orbitals or charges.", "Without a U, the gap in r²SCAN of a compound with moments on an open d shell can be several times too narrow.", "The ground state leaves out spin–orbit coupling, which is strong on Rh, and can change or remove the moments, and with them the order and any gap."]}}